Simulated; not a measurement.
{"formula": "Ag2AlSbS4", "space_group": "P1", "property": "spin–orbit splittings at the band edges", "method": {"name": "r²SCAN with spin–orbit coupling", "program": "dft", "known_error": "In our tests on 11 semiconductors with no atom heavier than tellurium, r²SCAN's split-off energies were typically 5% under the measured ones (in Carrier and Wei, arXiv:cond-mat/0403409), while its gaps are usually too narrow, and its spin splittings have had only one test against measurement (Sakano et al., arXiv:1205.3005)."}, "notes": ["The bands, and so the gap, were made self-consistent with spin–orbit coupling, with no atom moved.", "Coordinates of k are in the reciprocal axes of the conventional cell.", "The remaining notes are on the crystal's structure and ground state.", "r²SCAN puts Cu's and Ag's filled d levels too high, so such a compound's gap is typically 0.6 to 1.1 eV too narrow, and can close."], "caution": "The crystal's structure or ground state is in some doubt; see the notes after the results.", "structure": {"cell": {"a": 5.236, "b": 6.054, "c": 6.689, "alpha": 107.03, "beta": 114.08, "gamma": 91.05}, "sites": [["Ag", "1a", 0, 0, 0], ["Ag", "1a", 0.1955, 0.7366, 0.4715], ["Al", "1a", 0.7228, 0.2646, 0.52], ["Sb", "1a", 0.5446, 0.5144, 1.0092], ["S", "1a", 0.0645, 0.5931, 0.7588], ["S", "1a", 0.3604, 0.3904, 0.2597], ["S", "1a", 0.5554, 1.1181, 0.7234], ["S", "1a", 0.8178, 0.9659, 0.2942]], "relaxed_in": "r²SCAN", "starting_structure": "a calculated one from the Alexandria database"}, "values": {"r²SCAN_gap_without_the_coupling_eV": 1.38, "r²SCAN_gap_with_the_coupling_eV": 1.31, "valence_top_at": "near k = (0.29, 0.06, −0.25)", "conduction_bottom_at": "near k = (0.02, 0, −0.21)", "valence_spin_splitting_meV": 42, "conduction_spin_splitting_meV": 84}, "ground_state": {"method": "r²SCAN", "program": "dft", "energy_above_hull_meV_per_atom": 92, "magnetic_order": "none"}, "notes_on_the_results": {"notes": ["Without the coupling, neither edge is a threefold level that lies clear of the other bands, so no split-off energy is given.", "Spins at the valence edge: the band's two branches lie 42 meV apart, with their spins roughly along [1 0 −3]. The edge is a valley away from the k-points at which time reversal makes them meet, so it has no linear coefficient. Of such points the band comes nearest to the edge at the zone-boundary point k = (0.5, 0, 0), 156 meV lower, near which its branches part by 2αk, with α of 0.08 eV Å roughly along [1 −2 −3], 0.06 roughly along [2 0 1], and next to nothing at right angles to both.", "Spins at the conduction edge: the band's two branches lie 84 meV apart, with their spins roughly along [0 2 1]. The edge is a valley away from the k-points at which time reversal makes them meet, so it has no linear coefficient. Of such points the band comes nearest to the edge at the zone-boundary point k = (0, 0, 0.5), 23 meV higher, near which its branches part by 2αk, with α of 0.33 eV Å roughly along [3 1 1], 0.10 roughly along [0 1 −1], and next to nothing at right angles to both.", "The remaining notes are on the crystal's structure and ground state.", "The crystal's relaxation moved far from the starting structure."]}, "run_times": {"this_property": ["r²SCAN+SOC single point with band energies (8 atoms, 60 k-points, with a search for the band edges over many further k-points): 26 s on 16 vCPUs (AMD EPYC)."]}}